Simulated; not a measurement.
{"formula": "NaCr2RhO8", "space_group": "C2/m", "property": "electric field gradients and quadrupole couplings", "method": {"name": "r²SCAN", "program": "dft", "known_error": "In our tests on 74 crystals, 83 quadrupole couplings of various elements lay typically 10% from the measured ones, and within 25% four times in five, though small ones can be far off."}, "notes": ["The gradients are for atoms at rest. Vzz is the tensor's principal value of largest size. A coupling is the size of eQVzz/h, for the isotope's tabulated quadrupole moment Q (Stone, IAEA, INDC(NDS)-0833, 2021). A site's number counts its element's sites in the structure's order."], "caution": "Some of these results are doubtful; see the notes after them.", "values": {"sites": {"Na": {"Vzz_1e21_V_per_m2": -0.77, "asymmetry": 0.78, "Vzz_axis": "at 70° to its shortest bond (to O)", "isotope": "23Na", "quadrupole_coupling_size_MHz": 1.93, "highest_NQR_line_MHz": 1.06}, "Cr": {"Vzz_1e21_V_per_m2": 2.24, "asymmetry": 0.51, "isotope": "53Cr", "quadrupole_coupling_size_MHz": 8.12, "highest_NQR_line_MHz": 4.23}, "Rh": {"Vzz_1e21_V_per_m2": -3.75, "asymmetry": 0.15}, "O1": {"Vzz_1e21_V_per_m2": 4.87, "asymmetry": 0.76, "isotope": "17O", "quadrupole_coupling_size_MHz": 3.01, "highest_NQR_line_MHz": 0.83}, "O2": {"Vzz_1e21_V_per_m2": -1.84, "asymmetry": 0.88, "isotope": "17O", "quadrupole_coupling_size_MHz": 1.14, "highest_NQR_line_MHz": 0.308}, "O3": {"Vzz_1e21_V_per_m2": 7.81, "asymmetry": 0.41, "isotope": "17O", "quadrupole_coupling_size_MHz": 4.83, "highest_NQR_line_MHz": 1.41}}}, "structure": {"cell": {"a": 8.412, "b": 5.505, "c": 6.837, "beta": 90.74}, "sites": [["Na", "2a", 0, 0, 0], ["Cr", "4i", 0.3619, 0, 0.724], ["Rh", "2c", 0, 0, 0.5], ["O", "4i", 0.2302, 0, 0.5447], ["O", "4i", 0.2794, 0, 0.9312], ["O", "8j", 0.0235, 0.2484, 0.2896]], "relaxed_in": "r²SCAN", "starting_structure": "a calculated one from the Open Quantum Materials Database"}, "ground_state": {"method": "r²SCAN", "program": "dft", "energy_above_hull_meV_per_atom": 0, "magnetic_order": "none"}, "notes_on_the_results": {"notes": ["Where the asymmetry is near 1, Vzz's sign and axis say little.", "The remaining notes are on the crystal's structure and ground state.", "In our tests on compounds of Rh, Ir, Pd, Pt or Au with oxygen or a halogen, so narrow a gap in r²SCAN was typically 45 to 65% narrower than HSE06's, which may itself be too wide."]}, "run_times": {"this_property": ["r²SCAN single point with electric field gradients (12 atoms, 240 k-points): 10 s on 4 vCPUs (AMD EPYC)."]}}